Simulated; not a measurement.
{"material": "ScRh on AlN(10-10)", "family": "contacts to nitride semiconductors", "design": {"semiconductor": "AlN", "face": "(10-10)", "contact": "ScRh"}, "name": "ScRh on AlN(10-10)", "semiconductor": "AlN", "semiconductor_face": "(10-10)", "contact": "ScRh", "contact_structure": "relaxed from COD 2310892", "contact_space_group": "Pm-3m", "spin": "none, so any magnetic order is left out", "terminating_element": null, "segregated_element": null, "method": "Periodic cells of alternating semiconductor and contact, each with two interfaces and its own orientation of the contact, which takes the strain. The learned potential PET-MAD chose each cell's endings and arrangement. Our DFT code then relaxed all but the semiconductor's middle in r²SCAN (PAW, 480 eV). A barrier joins r²SCAN's Fermi level to the bulk's HSE06 band edges through the electrostatic potential in that middle, with spin–orbit coupling in the valence edge. It and the interface energy are means of the cell's two interfaces. The interface energy is against the bulk semiconductor and the strained contact, whose strain energy is the learned potential's, at the chemical potentials given, which are in the middle of any range that is left free, and against the pure element for any added atoms. That with no reservoir has each cell at the potentials that favour it least, of those that the two crystals allow. A relaxation has settled once its forces are under 0.12 eV/Å and the next step promises under 0.03 eV, or once they are under 0.35 eV/Å and two steps have gained under 0.03 eV.", "check_against_measurements": {"summary": "This method failed its comparison with measurements on such contacts. Against published electron barriers of 13 contacts on GaN and AlN, it was 1.16 eV off (root mean square), though studies of n-type and p-type layers differ by more than that among themselves. Within one study, the difference between two contacts was 1.00 eV off, which is worse than the 0.42 eV of predicting none. AlGaN₂, BN, most compounds and interface energies are unchecked. That comparison came before the search was made to favour stoichiometric faces, and a rerun of most of its cases was still worse than predicting none. The calculated gaps of GaN and AlN are 3.15 and 5.61 eV, against a measured 3.43 (Liu et al., MRS Proceedings) and 6.02 (Physical Review B 82, 075208, 2010). So these values are this method's, and aren't known to be a real contact's.", "properties": {}}, "notes": ["with one cell, the barrier is that of the arrangement found, and another search could give a different one", "every interface is clean and at 0 K; the search lets the outer 3 to 4 Å of each crystal mix, which for a reactive metal can take up most or all of the contact, as that may be only 11 Å thick", "the search is short and can miss the lowest arrangement, and the barriers have no image lowering or band bending", "the k-mesh is shifted to leave out the zone's centre, so states at a band's very edge aren't sampled; a negative barrier means that the Fermi level lies in the band, and its size is rough", "VASP supplied the band edges' small steps from the k-mesh to the true extrema, and the spin–orbit shift", "in choosing the cells, any more or less N than a stoichiometric face has was priced at whichever end of the semiconductor's range of chemical potentials favours it least"], "electron_barrier_eV": 2.0, "hole_barrier_eV": 3.61, "hse06_band_gap_eV": 5.61, "interface_energy_J_per_m2": 1.78, "interface_energy_with_no_reservoir_J_per_m2": 2.42, "values_are": "means over the cells", "cells_without_a_result": 0, "barrier_standard_error_eV": 0.27, "barrier_standard_error_is": "from the 0.27 eV by which such a contact's cells usually scatter", "chemical_potentials_against_the_elements_eV": {"Al": -1.63, "N": -1.63, "Sc": -1.09, "Rh": -1.09}, "cells": [{"contact_face": "(100)", "contact_strains_percent": [3.3, -3.2], "area_angstrom2": 61.8, "formula": "Al71N72Rh25Sc28", "electron_barrier_eV": 2.0, "hole_barrier_eV": 3.61, "interface_energy_J_per_m2": 1.78, "rough_electron_barriers_at_the_semiconductors_upper_and_lower_faces_from_the_field_in_its_middle_eV": [1.94, 2.07], "k_mesh": [4, 4, 1], "largest_force_eV_per_angstrom": 0.105, "relaxation_settled": true, "thickest_mixed_layer_angstrom": 0.0, "contact_atoms": 53, "contact_atoms_over_3.6_angstrom_from_the_semiconductors": 34, "structure_from_the_learned_potential": {"lattice_angstrom": [[6.212, 0.0, 0.0], [0.0, 9.947, 0.0], [1.546, 0.62, 38.803]], "species": ["Sc", "Sc", "Sc", "Sc", "Sc", "Sc", "Rh", "Rh", "Rh", "Rh", "Rh", "Rh", "Sc", "Rh", "Sc", "Sc", "Sc", "Sc", "N", "N", "Al", "Al", "Al", "Al", "N", "N", "N", "N", "Al", "N", "Al", "Al", "N", "Al", "N", "Al", "Al", "Al", "N", "N", "Al", "N", "N", "N", "N", "N", "Al", "Al", "Al", "Al", "Al", "N", "Al", "N", "Al", "N", "Al", "N", "Al", "N", "Al", "N", "Al", "N", "Al", "N", "Al", "N", "Al", "N", "Al", "N", "Al", "N", "Al", "N", "Al", "N", "Al", "N", "Al", "N", "Al", "N", "Al", "N", "Al", "N", "Al", "N", "Al", "N", "Al", "N", "Al", "N", "Al", "N", "Al", "N", "Al", "N", "Al", "N", "Al", "N", "Al", "N", "Al", "N", "Al", "N", "Al", "N", "Al", "N", "Al", "N", "Al", "N", "Al", "N", "Al", "N", "Al", "N", "Al", "N", "Al", "N", "Al", "Al", "Al", "Al", "N", "N", "N", "N", "N", "N", "N", "N", "Al", "Al", "Al", "Al", "Al", "Al", "Al", "Al", "N", "N", "N", "N", "N", "N", "N", "Al", "Al", "N", "Al", "Sc", "Sc", "Sc", "Sc", "Sc", "Rh", "Rh", "Rh", "Rh", "Rh", "Rh", "Sc", "Sc", "Sc", "Sc", "Sc", "Sc", "Rh", "Rh", "Rh", "Rh", "Rh", "Rh", "Sc", "Sc", "Sc", "Sc", "Sc", "Sc", "Rh", "Rh", "Rh", "Rh", "Rh", "Rh"], "cartesian_positions_angstrom": [[4.665, 5.333, -16.59], [4.666, 8.753, -16.375], [1.558, 5.336, -16.414], [4.664, 1.942, -16.3], [1.561, 8.746, -16.267], [1.56, 1.981, -16.235], [3.156, 7.002, -14.988], [6.167, 7.004, -14.986], [3.165, 3.7, -14.922], [6.156, 3.699, -14.918], [0.04, 0.412, -14.266], [3.068, 0.412, -14.26], [4.665, 5.412, -13.544], [1.555, 5.352, -13.413], [4.662, 8.539, -13.203], [4.662, 2.179, -13.068], [1.556, 7.956, -13.015], [1.557, 2.73, -12.951], [3.088, 8.118, -11.313], [0.016, 8.118, -11.315], [0.042, 0.083, -11.272], [3.061, 0.084, -11.274], [2.944, 4.91, -11.266], [0.163, 4.908, -11.264], [3.081, 2.972, -11.223], [0.021, 2.972, -11.224], [4.658, 5.533, -10.543], [4.657, 0.62, -10.396], [4.658, 7.463, -10.407], [1.552, 0.593, -10.302], [1.552, 7.474, -10.278], [4.657, 2.519, -10.251], [1.553, 5.58, -10.194], [1.551, 2.459, -10.189], [4.658, 8.027, -8.599], [4.658, 5.001, -8.564], [4.658, 9.934, -8.553], [1.552, 9.942, -8.492], [1.552, 8.061, -8.519], [4.658, 3.107, -8.507], [1.552, 4.977, -8.437], [1.552, 3.082, -8.462], [6.196, 0.592, -7.644], [3.12, 0.592, -7.644], [6.188, 5.576, -7.631], [3.128, 5.576, -7.631], [6.201, 7.469, -7.627], [3.115, 7.469, -7.627], [6.199, 2.492, -7.588], [3.117, 2.492, -7.588], [3.11, 0.01, -5.82], [3.109, 8.06, -5.848], [3.115, 4.989, -5.815], [3.108, 3.09, -5.827], [6.208, 0.01, -5.82], [6.208, 8.06, -5.848], [6.203, 4.989, -5.815], [6.209, 3.09, -5.827], [1.553, 7.475, -4.931], [1.553, 5.576, -4.931], [1.553, 2.501, -4.931], [1.553, 0.602, -4.931], [4.659, 7.475, -4.931], [4.659, 5.576, -4.931], [4.659, 2.501, -4.931], [4.659, 0.602, -4.931], [4.659, 0.014, -3.138], [4.659, 8.062, -3.138], [4.659, 4.988, -3.138], [4.659, 3.089, -3.138], [1.553, 0.014, -3.138], [1.553, 8.062, -3.138], [1.553, 4.988, -3.138], [1.553, 3.089, -3.138], [3.106, 7.475, -2.242], [3.106, 5.576, -2.242], [3.106, 2.501, -2.242], [3.106, 0.602, -2.242], [6.212, 7.475, -2.242], [6.212, 5.576, -2.242], [6.212, 2.501, -2.242], [6.212, 0.602, -2.242], [6.212, 0.014, -0.448], [6.212, 8.062, -0.448], [6.212, 4.988, -0.448], [6.212, 3.089, -0.448], [3.106, 0.014, -0.448], [3.106, 8.062, -0.448], [3.106, 4.988, -0.448], [3.106, 3.089, -0.448], [4.659, 7.475, 0.448], [4.659, 5.576, 0.448], [4.659, 2.501, 0.448], [4.659, 0.602, 0.448], [1.553, 7.475, 0.448], [1.553, 5.576, 0.448], [1.553, 2.501, 0.448], [1.553, 0.602, 0.448], [1.553, 0.014, 2.242], [1.553, 8.062, 2.242], [1.553, 4.988, 2.242], [1.553, 3.089, 2.242], [4.659, 0.014, 2.242], [4.659, 8.062, 2.242], [4.659, 4.988, 2.242], [4.659, 3.089, 2.242], [6.212, 7.475, 3.138], [6.212, 5.576, 3.138], [6.212, 2.501, 3.138], [6.212, 0.602, 3.138], [3.106, 7.475, 3.138], [3.106, 5.576, 3.138], [3.106, 2.501, 3.138], [3.106, 0.602, 3.138], [3.106, 0.014, 4.931], [3.106, 8.062, 4.931], [3.106, 4.988, 4.931], [3.106, 3.089, 4.931], [6.212, 0.014, 4.931], [6.212, 8.062, 4.931], [6.212, 4.988, 4.931], [6.212, 3.089, 4.931], [1.553, 7.473, 5.818], [1.553, 5.575, 5.837], [1.553, 2.506, 5.829], [1.553, 0.607, 5.828], [4.659, 7.475, 5.818], [4.658, 5.577, 5.835], [4.659, 2.502, 5.825], [4.658, 0.604, 5.83], [1.554, 9.957, 7.584], [4.66, 9.957, 7.589], [4.66, 4.974, 7.596], [1.554, 4.977, 7.602], [1.554, 8.058, 7.641], [4.66, 8.059, 7.642], [4.66, 3.083, 7.652], [1.554, 3.086, 7.667], [3.104, 0.608, 8.489], [0.004, 0.607, 8.488], [3.108, 5.562, 8.512], [6.21, 5.562, 8.512], [3.108, 7.46, 8.518], [6.213, 7.46, 8.519], [6.21, 2.503, 8.56], [3.112, 2.503, 8.56], [3.094, 9.958, 10.217], [0.016, 9.958, 10.217], [3.125, 4.94, 10.252], [6.196, 4.94, 10.251], [3.106, 8.058, 10.353], [0.004, 8.058, 10.354], [6.167, 3.054, 10.428], [3.156, 3.054, 10.428], [1.554, 5.531, 11.228], [4.66, 5.582, 11.231], [4.66, 0.484, 11.245], [4.661, 7.498, 11.28], [1.556, 7.484, 11.287], [1.554, 0.435, 11.298], [4.661, 2.418, 11.39], [1.555, 2.568, 11.714], [0.011, 9.717, 12.913], [3.107, 9.72, 12.915], [3.122, 5.563, 12.965], [0.006, 5.563, 12.96], [4.659, 7.674, 14.086], [1.554, 7.663, 14.089], [4.661, 4.098, 14.452], [4.661, 1.198, 14.451], [1.556, 4.142, 14.505], [1.555, 1.119, 14.544], [3.116, 9.278, 15.969], [-0.002, 9.277, 15.964], [3.114, 5.974, 15.976], [0.001, 5.975, 15.958], [3.108, 2.649, 16.08], [0.006, 2.65, 16.077], [1.555, 4.338, 17.638], [1.554, 0.963, 17.661], [1.556, 7.625, 17.551], [4.657, 4.336, 17.626], [4.659, 0.963, 17.645], [4.657, 7.624, 17.552], [0.002, 2.647, 19.245], [0.002, 9.282, 19.201], [0.002, 5.976, 19.156], [3.105, 2.646, 19.256], [3.107, 9.284, 19.222], [3.106, 5.972, 19.218], [1.56, 4.249, 20.808], [1.571, 0.997, 20.86], [1.562, 7.681, 20.774], [4.646, 4.25, 20.802], [4.639, 0.997, 20.854], [4.647, 7.68, 20.772]]}, "structure_relaxed_in_r2scan": {"lattice_angstrom": [[6.212, 0.0, 0.0], [0.0, 9.947, 0.0], [1.546, 0.657, 38.762]], "species": ["Sc", "Sc", "Sc", "Sc", "Sc", "Sc", "Rh", "Rh", "Rh", "Rh", "Rh", "Rh", "Sc", "Rh", "Sc", "Sc", "Sc", "Sc", "N", "N", "Al", "Al", "Al", "Al", "N", "N", "N", "N", "Al", "N", "Al", "Al", "N", "Al", "N", "Al", "Al", "Al", "N", "N", "Al", "N", "N", "N", "N", "N", "Al", "Al", "Al", "Al", "Al", "N", "Al", "N", "Al", "N", "Al", "N", "Al", "N", "Al", "N", "Al", "N", "Al", "N", "Al", "N", "Al", "N", "Al", "N", "Al", "N", "Al", "N", "Al", "N", "Al", "N", "Al", "N", "Al", "N", "Al", "N", "Al", "N", "Al", "N", "Al", "N", "Al", "N", "Al", "N", "Al", "N", "Al", "N", "Al", "N", "Al", "N", "Al", "N", "Al", "N", "Al", "N", "Al", "N", "Al", "N", "Al", "N", "Al", "N", "Al", "N", "Al", "N", "Al", "N", "Al", "N", "Al", "N", "Al", "N", "Al", "Al", "Al", "Al", "N", "N", "N", "N", "N", "N", "N", "N", "Al", "Al", "Al", "Al", "Al", "Al", "Al", "Al", "N", "N", "N", "N", "N", "N", "N", "Al", "Al", "N", "Al", "Sc", "Sc", "Sc", "Sc", "Sc", "Rh", "Rh", "Rh", "Rh", "Rh", "Rh", "Sc", "Sc", "Sc", "Sc", "Sc", "Sc", "Rh", "Rh", "Rh", "Rh", "Rh", "Rh", "Sc", "Sc", "Sc", "Sc", "Sc", "Sc", "Rh", "Rh", "Rh", "Rh", "Rh", "Rh"], "cartesian_positions_angstrom": [[4.663, 5.317, -16.607], [4.663, 8.738, -16.38], [1.558, 5.319, -16.336], [4.664, 1.926, -16.288], [1.555, 8.731, -16.277], [1.557, 1.964, -16.254], [3.166, 7.038, -14.985], [6.163, 7.034, -14.984], [3.161, 3.628, -14.899], [6.161, 3.625, -14.897], [0.064, 0.414, -14.239], [3.053, 0.414, -14.237], [4.658, 5.419, -13.59], [1.554, 5.363, -13.387], [4.667, 8.507, -13.199], [4.661, 2.184, -13.05], [1.563, 7.924, -13.011], [1.554, 2.73, -12.951], [3.091, 8.134, -11.289], [0.016, 8.135, -11.288], [0.046, 0.105, -11.31], [3.063, 0.104, -11.308], [2.93, 4.933, -11.279], [0.174, 4.933, -11.28], [3.087, 3.005, -11.193], [0.02, 3.006, -11.192], [4.658, 5.548, -10.509], [4.659, 0.636, -10.395], [4.659, 7.472, -10.409], [1.554, 0.612, -10.305], [1.552, 7.487, -10.283], [4.659, 2.533, -10.256], [1.552, 5.601, -10.169], [1.553, 2.478, -10.198], [4.659, 8.039, -8.583], [4.659, 5.011, -8.592], [4.659, 9.945, -8.583], [1.553, 9.955, -8.52], [1.553, 8.075, -8.507], [4.659, 3.114, -8.495], [1.553, 4.987, -8.445], [1.553, 3.091, -8.449], [6.197, 0.598, -7.644], [3.121, 0.598, -7.643], [6.186, 5.582, -7.621], [3.132, 5.582, -7.622], [6.203, 7.476, -7.635], [3.115, 7.475, -7.635], [6.2, 2.499, -7.598], [3.118, 2.499, -7.598], [3.11, 0.012, -5.836], [3.109, 8.063, -5.838], [3.116, 4.991, -5.828], [3.108, 3.09, -5.819], [6.208, 0.012, -5.836], [6.208, 8.063, -5.839], [6.201, 4.991, -5.828], [6.209, 3.09, -5.819], [1.553, 7.475, -4.931], [1.553, 5.576, -4.931], [1.553, 2.501, -4.931], [1.553, 0.602, -4.931], [4.659, 7.475, -4.931], [4.659, 5.576, -4.931], [4.659, 2.501, -4.931], [4.659, 0.602, -4.931], [4.659, 0.014, -3.138], [4.659, 8.062, -3.138], [4.659, 4.988, -3.138], [4.659, 3.089, -3.138], [1.553, 0.014, -3.138], [1.553, 8.062, -3.138], [1.553, 4.988, -3.138], [1.553, 3.089, -3.138], [3.106, 7.475, -2.242], [3.106, 5.576, -2.242], [3.106, 2.501, -2.242], [3.106, 0.602, -2.242], [6.212, 7.475, -2.242], [6.212, 5.576, -2.242], [6.212, 2.501, -2.242], [6.212, 0.602, -2.242], [6.212, 0.014, -0.448], [6.212, 8.062, -0.448], [6.212, 4.988, -0.448], [6.212, 3.089, -0.448], [3.106, 0.014, -0.448], [3.106, 8.062, -0.448], [3.106, 4.988, -0.448], [3.106, 3.089, -0.448], [4.659, 7.475, 0.448], [4.659, 5.576, 0.448], [4.659, 2.501, 0.448], [4.659, 0.602, 0.448], [1.553, 7.475, 0.448], [1.553, 5.576, 0.448], [1.553, 2.501, 0.448], [1.553, 0.602, 0.448], [1.553, 0.014, 2.242], [1.553, 8.062, 2.242], [1.553, 4.988, 2.242], [1.553, 3.089, 2.242], [4.659, 0.014, 2.242], [4.659, 8.062, 2.242], [4.659, 4.988, 2.242], [4.659, 3.089, 2.242], [6.212, 7.475, 3.138], [6.212, 5.576, 3.138], [6.212, 2.501, 3.138], [6.212, 0.602, 3.138], [3.106, 7.475, 3.138], [3.106, 5.576, 3.138], [3.106, 2.501, 3.138], [3.106, 0.602, 3.138], [3.106, 0.014, 4.931], [3.106, 8.062, 4.931], [3.106, 4.988, 4.931], [3.106, 3.089, 4.931], [6.212, 0.014, 4.931], [6.212, 8.062, 4.931], [6.212, 4.988, 4.931], [6.212, 3.089, 4.931], [1.553, 7.472, 5.831], [1.553, 5.574, 5.83], [1.553, 2.506, 5.846], [1.553, 0.606, 5.818], [4.659, 7.474, 5.831], [4.659, 5.576, 5.828], [4.659, 2.503, 5.841], [4.659, 0.604, 5.82], [1.554, 9.962, 7.591], [4.659, 9.963, 7.596], [4.659, 4.977, 7.608], [1.554, 4.981, 7.615], [1.554, 8.06, 7.634], [4.659, 8.062, 7.635], [4.659, 3.086, 7.649], [1.554, 3.09, 7.665], [3.103, 0.618, 8.469], [0.004, 0.618, 8.468], [3.108, 5.566, 8.505], [6.21, 5.567, 8.502], [3.107, 7.464, 8.538], [6.211, 7.464, 8.536], [6.209, 2.509, 8.584], [3.11, 2.509, 8.584], [3.092, 9.976, 10.21], [0.015, 9.976, 10.21], [3.125, 4.946, 10.266], [6.194, 4.945, 10.261], [3.105, 8.078, 10.335], [0.002, 8.078, 10.332], [6.167, 3.061, 10.418], [3.153, 3.061, 10.419], [1.553, 5.556, 11.194], [4.66, 5.608, 11.2], [4.66, 0.501, 11.189], [4.661, 7.524, 11.277], [1.552, 7.513, 11.282], [1.553, 0.463, 11.242], [4.66, 2.413, 11.405], [1.555, 2.572, 11.748], [0.009, 9.69, 12.881], [3.098, 9.689, 12.883], [3.108, 5.628, 12.956], [-0.003, 5.613, 12.941], [4.658, 7.702, 14.084], [1.552, 7.69, 14.081], [4.657, 4.153, 14.41], [4.659, 1.18, 14.41], [1.551, 4.21, 14.462], [1.55, 1.098, 14.491], [3.107, 9.308, 15.949], [-0.005, 9.31, 15.95], [3.106, 5.99, 15.979], [-0.004, 5.997, 15.933], [3.102, 2.669, 15.975], [0.0, 2.673, 15.982], [1.554, 4.331, 17.596], [1.552, 1.012, 17.611], [1.554, 7.651, 17.525], [4.654, 4.334, 17.582], [4.657, 1.009, 17.597], [4.655, 7.65, 17.526], [-0.001, 2.673, 19.205], [-0.002, 9.309, 19.17], [-0.002, 5.994, 19.097], [3.103, 2.673, 19.202], [3.103, 9.305, 19.184], [3.103, 5.987, 19.211], [1.561, 4.285, 20.771], [1.566, 1.024, 20.812], [1.56, 7.686, 20.732], [4.646, 4.283, 20.768], [4.641, 1.025, 20.809], [4.646, 7.686, 20.732]]}}], "notes_on_the_results": {"notes": ["the search could add or remove atoms at the chemical potentials given, as if from a reservoir, and the interface energy includes what that gained; had the two crystals been their only source, with pure elements left over, the same cells would give 2.42 J/m², or less if those elements reacted in turn"]}, "run_times": ["structure search with the learned potential PET-MAD (196 atoms): 681 s on 16 vCPUs (Intel Xeon).", "r²SCAN relaxation in our DFT code (196 atoms): 499 s on 16 vCPUs (Intel Xeon).", "r²SCAN single point in our DFT code (196 atoms): 1,454 s on 16 vCPUs (Intel Xeon)."]}